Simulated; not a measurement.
{"formula": "C14H20N2NaO2P", "space_group": "Cc", "property": "spin–orbit splittings at the band edges", "method": {"name": "r²SCAN with spin–orbit coupling", "program": "dft", "known_error": "In our tests on 11 semiconductors with no atom heavier than tellurium, r²SCAN's split-off energies were typically 5% under the measured ones (in Carrier and Wei, arXiv:cond-mat/0403409), while its gaps are usually too narrow, and its spin splittings have had only one test against measurement (Sakano et al., arXiv:1205.3005)."}, "notes": ["The bands, and so the gap, were made self-consistent with spin–orbit coupling, with no atom moved.", "Coordinates of k are in the reciprocal axes of the conventional cell.", "The remaining notes are on the crystal's structure and ground state.", "The gap in r²SCAN+rVV10 is typically 20 to 30% too narrow, by our tests."], "values": {"r²SCAN_gap_without_the_coupling_eV": 3.25, "r²SCAN_gap_with_the_coupling_eV": 3.25, "valence_top_at": "zone-boundary point k = (1, 0, 0)", "conduction_bottom_at": "zone-boundary point k = (1, 0, 0)", "valence_spin_splitting_meV": 0, "valence_spin_splitting_coefficient_α_eV_Å": "under 0.05", "conduction_spin_splitting_meV": 0, "conduction_spin_splitting_coefficient_α_eV_Å": "under 0.05"}, "structure": {"cell": {"a": 14.89, "b": 8.297, "c": 12.319, "beta": 95.03}, "sites": [["Na", "4a", 0.0089, 0.1687, -0.001], ["C", "4a", 0.0144, 0.3733, 0.3358], ["C", "4a", 0.0586, 0.4421, 0.5199], ["C", "4a", 0.0513, 0.297, 0.4436], ["C", "4a", 0.1833, 0.2361, 0.1635], ["C", "4a", 0.2354, 0.0766, 0.0235], ["C", "4a", 0.2291, 0.2971, 0.6991], ["C", "4a", 0.2266, 0.3535, 0.8065], ["C", "4a", 0.2668, 0.1456, 0.2086], ["C", "4a", 0.3147, 0.1156, 0.1055], ["C", "4a", 0.3012, 0.3315, 0.6395], ["C", "4a", 0.2963, 0.4447, 0.8563], ["C", "4a", 0.3724, 0.4257, 0.6873], ["C", "4a", 0.37, 0.4829, 0.7971], ["C", "4a", 0.449, -0.0045, 0.3747], ["P", "4a", 0.0098, 0.0789, 0.7311], ["O", "4a", 0.1615, 0.1743, 0.0542], ["O", "4a", 0.4923, 0.0575, 0.4754], ["N", "4a", 0.4484, 0.5297, 0.1405], ["N", "4a", 0.444, 0.4276, 0.3319], ["H", "4a", 0.0444, 0.4129, 0.6033], ["H", "4a", 0.0033, 0.2086, 0.4702], ["H", "4a", 0.0682, 0.435, 0.2973], ["H", "4a", 0.125, 0.4989, 0.5218], ["H", "4a", 0.1162, 0.2374, 0.4387], ["H", "4a", 0.1251, 0.216, 0.2098], ["H", "4a", 0.1733, 0.2251, 0.6637], ["H", "4a", 0.2164, 0.0507, 0.5282], ["H", "4a", 0.1691, 0.3236, 0.8511], ["H", "4a", 0.1964, 0.3657, 0.1586], ["H", "4a", 0.2466, 0.1061, 0.9394], ["H", "4a", 0.2484, 0.0308, 0.2443], ["H", "4a", 0.3035, 0.2867, 0.5569], ["H", "4a", 0.3066, 0.2161, 0.2699], ["H", "4a", 0.2951, 0.5142, 0.4398], ["H", "4a", 0.3489, 0.2253, 0.0816], ["H", "4a", 0.3637, 0.0177, 0.1136], ["H", "4a", 0.385, 0.062, 0.8903], ["H", "4a", 0.4356, 0.0974, 0.3198], ["H", "4a", 0.4818, 0.2131, 0.7785]], "relaxed_in": "r²SCAN+rVV10", "starting_structure": "a measured one from the Crystallography Open Database"}, "ground_state": {"method": "r²SCAN+rVV10", "program": "dft", "energy_above_hull_meV_per_atom": 213, "magnetic_order": "none"}, "notes_on_the_results": {"notes": ["Without the coupling, neither edge is a threefold level that lies clear of the other bands, so no split-off energy is given.", "Spins at the valence edge: the band's two branches lie within 1 meV of each other. Near the zone-boundary point k = (1, 0, 0) they have no splitting that is linear in k, or one with a coefficient under 0.05 eV Å.", "Spins at the conduction edge: the band's two branches lie within 1 meV of each other. Near the zone-boundary point k = (1, 0, 0) they have no splitting that is linear in k, or one with a coefficient under 0.05 eV Å.", "The remaining notes are on the crystal's structure and ground state.", "Its volume ends 8% smaller than in the measured structure from which it began. The calculation leaves out thermal and zero-point expansion."]}, "run_times": {"this_property": ["r²SCAN single point, 2 runs (80 atoms): 18 s (18 k-points) and 65 s (64 k-points) on 16 vCPUs (AMD EPYC).", "r²SCAN single point with band energies, 2 runs (80 atoms, 18 k-points): 36 s (bands at 22 k-points) and 62 s (bands at 58 k-points) on 16 vCPUs (AMD EPYC).", "r²SCAN+SOC single point with band energies (80 atoms, 18 k-points, with a search for the band edges over many further k-points): 3.5 min on 16 vCPUs (AMD EPYC).", "Together these used 1.7 vCPU-hours."]}}